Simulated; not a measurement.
{"formula": "Mg5Cu4", "space_group": "C2/m", "property": "relaxed structure and formation energy", "method": {"name": "r²SCAN", "program": "dft", "known_error": "On alloys and other crystals with few anions or none in our tests, it missed measured formation enthalpies by 0.05 eV per atom and volumes by 1.5% on average. Its competing phases and elements may have used any of our builds. Put on one zero, their energies agreed within 0.13 meV per atom in nine of ten, but about one magnetic run in fifty ended in another state."}, "notes": ["A learned potential took the relaxation's first steps, and DFT finished it. No distortion of lower symmetry was looked for, except any that an order of spins or orbitals brings, so the crystal may be unstable against one.", "The hull is built from a list of measured and predicted phases of these elements, in the same method. Most of those were relaxed by a learned potential and then loosely by DFT, which in a few left the potential's cell as it was.", "In our tests the cohesive energies of 22 transition metals missed by 0.4 eV per atom on average, and a compound carries its elements' errors in proportion.", "The states at the Fermi level are averaged over about 0.1 eV.", "A label such as Mg1 counts that element's sites, in the structure's order.", "The formation energy is relative to hcp Mg and fcc Cu.", "Our list of phases has no other structure of this formula, so none was compared."], "caution": "Some of these results are doubtful; see the notes after them.", "structure": {"cell": {"a": 9.602, "b": 4.444, "c": 8.251, "beta": 125.05}, "sites": [["Mg", "2a", 0, 0, 0], ["Mg", "4i", 0.1271, 0, 0.4454], ["Mg", "4i", 0.2419, 0, 0.8736], ["Cu", "4i", 0.3548, 0, 0.3481], ["Cu", "4i", 0.5347, 0, 0.2279]], "relaxed_in": "r²SCAN", "before_relaxation": {"source": "a calculated one from the Alexandria database", "space_group": "C2/m", "cell": {"a": 9.563, "b": 4.086, "c": 8.749, "beta": 112.29}, "sites": [["Mg", "2a", 0, 0, 0], ["Mg", "4i", 0.1032, 0, 0.3917], ["Mg", "4i", 0.2435, 0, 0.8278], ["Cu", "4i", 0.3823, 0, 0.3851], ["Cu", "4i", 0.455, 0, 0.1517]]}}, "values": {"formation_energy_eV_per_atom": -0.041, "energy_above_hull_meV_per_atom": 64, "cohesive_energy_eV_per_atom": 2.72, "band_gap_eV": 0.0, "states_at_fermi_level_per_eV_per_atom": 0.24, "unenhanced_sommerfeld_coefficient_mJ_per_K2_per_mol_of_atoms": 0.57, "density_g_per_cm3": 4.33, "volume_Å3_per_atom": 16.01, "magnetic_order": "none", "dimensions_of_bonding": 3, "is_polar": false, "nearest_neighbours_Å": {"Cu–Cu": 2.44, "Mg–Cu": 2.65}, "neighbours": {"Mg1": "6 Cu (4 at 2.80 and 2 at 2.94 Å) and 8 Mg (4 at 3.03, 2 at 3.04 and 2 at 3.14 Å)", "Mg2": "8 Cu (6 at 2.67 to 2.78 and 2 at 3.16 Å) and 6 Mg at 2.96 to 3.14 Å", "Mg3": "6 Cu (4 at 2.65 to 2.71 and 2 at 3.18 Å) and 7 Mg at 2.96 to 3.04 Å", "Cu1": "2 Cu at 2.44 and 2.46 Å and 8 Mg at 2.68 to 3.16 Å [1 more Cu at 3.02 Å]", "Cu2": "1 Cu at 2.44 Å and 9 Mg (7 at 2.65 to 2.80 and 2 at 3.18 Å) [1 more Cu at 3.02 Å]"}, "lowest_mixture_of_other_formulas": [{"formula": "Mg2Cu", "space_group": "Fddd", "share_of_atoms": 0.667, "formation_energy_eV_per_atom": -0.095, "structure_is_from": "the Materials Project"}, {"formula": "MgCu2", "space_group": "Fd-3m", "share_of_atoms": 0.333, "formation_energy_eV_per_atom": -0.126, "structure_is_from": "the Materials Project"}], "energy_above_that_mixture_meV_per_atom": 64}, "notes_on_the_results": {"notes": ["The crystal's relaxation moved far from the starting structure.", "No lower state came from starting with parallel spins."]}, "run_times": {"relaxation_and_ground_state": ["The learned potential PET-MAD, first guess at the structure, which DFT may not use (9 atoms): 10 s on 4 vCPUs (AMD EPYC).", "r²SCAN single point, 2 runs (9 atoms): 15 s (240 k-points, light settings) and 18 s (64 k-points, spin-polarised) on 4 vCPUs (Intel Xeon).", "r²SCAN single point, 3 runs (9 atoms): from 8 s (240 k-points, spin-polarised, light settings) to 11 s (648 k-points) on 16 vCPUs (Intel Xeon), summing to 27 s.", "r²SCAN relaxation, 3 runs (9 atoms): from 7 s (288 k-points, 4 steps) to 21 s (648 k-points, 4 steps) on 16 vCPUs, summing to 41 s.", "r²SCAN single point with band energies (9 atoms, 324 k-points, bands at 414 k-points): 14 s on 16 vCPUs (Intel Xeon).", "Together these used 25 vCPU-minutes."]}}